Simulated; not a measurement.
{"formula": "Rh5Si2B", "space_group": "Pbam", "property": "orbital make-up of the electronic states", "method": {"name": "r²SCAN, with Löwdin's projections of the states", "program": "our DFT code", "known_error": "In our tests on 61 crystals, our DFT code and VASP agreed within 0.05 eV on a centre and 1 point on a share nine times in ten, but another choice of orbitals often changes a share by 10 to 60% of itself, and typically moves a centre by 0.1 eV, or by 0.3 for an early metal's d and 0.7 for a metal's p."}, "notes": ["Our DFT code projects the states on free atoms' orbitals, made orthogonal by Löwdin's method, and our own script averages over energy, so counts and shares are approximate.", "A shell's centre is the mean energy of the middle 80% of its filled states, over all its element's atoms, and its marks are the means around their 10% and 90% points. Its count includes its share of the bonds, so a formally empty shell has one too.", "Energies are from the Fermi level, and states are counted down to −12 eV, or −17 for Si 3p and B 2p. A shell may have gaps between its marks, so its centre is a mean and needn't be a level. Weight in a distant band can pull a mark far out, and the centre too.", "Densities of states are of both spins, and are converged to about 5%, except beside narrow peaks and in dips. Those at the Fermi level are averaged over about 0.1 eV, so beside a steep edge they take in its tail.", "The rest of the states lies in shells that aren't named, such as most elements' outer s, or in no orbital, as between the atoms. Most metals' empty p shells aren't projected on, so their neighbours' counts and shares take in part of that weight."], "structure": {"cell": {"a": 5.902, "b": 9.232, "c": 3.677}, "sites": [["Rh", "2a", 0, 0, 0], ["Rh", "4g", 0.1437, 0.2999, 0], ["Rh", "4h", 0.1766, 0.5881, 0.5], ["Si", "4h", 0.0683, 0.833, 0.5], ["B", "2c", 0, 0.5, 0]], "relaxed_in": "r²SCAN", "starting_structure": "a calculated one from the Alexandria database"}, "values": {"filled_shells": {"Rh 4d": {"electrons_per_atom": 8.3, "centre_eV": -3.12, "lower_mark_eV": -6.0, "upper_mark_eV": -0.8}, "Si 3p": {"electrons_per_atom": 2.5, "centre_eV": -5.0, "lower_mark_eV": -7.1, "upper_mark_eV": -2.2}, "B 2p": {"electrons_per_atom": 2.3, "centre_eV": -4.54, "lower_mark_eV": -6.4, "upper_mark_eV": -1.9}}, "states_at_the_fermi_level_per_eV_per_atom": 0.38, "mean_states_per_eV_per_atom_in_ranges_from_the_fermi_level": {"−1.5 to 0 eV": 0.78, "−0.3 to 0 eV": 0.61, "0 to 0.3 eV": 0.38, "0 to 1.5 eV": 0.4}, "shares_at_the_fermi_level_percent": {"Rh 4d": 86, "Si 3p": 6, "B 2p": 3, "the rest": 6}, "states_at_the_fermi_level_per_eV_per_atom_of_its_element": {"Rh 4d": 0.52, "Si 3p": 0.087, "B 2p": 0.077}}, "ground_state": {"method": "r²SCAN", "program": "our DFT code", "energy_above_hull_meV_per_atom": 48, "magnetic_order": "none"}, "notes_on_the_results": {"notes": ["Within 1.5 eV of the Fermi level the density of states, per eV and atom and averaged over about 0.1 eV, is highest (1.20) at the lower end of that range. Within 1.5 eV of the Fermi level it is lowest (0.29) at +0.70 eV."]}, "run_times": {"this_property": ["Our DFT code, r²SCAN single point with density of states (16 atoms, 240 k-points, 1,386-point k-mesh for the density of states): 49 s on 16 vCPUs (Intel Xeon)."]}}